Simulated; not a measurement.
{"formula": "Be2GeSiP4", "space_group": "I-4", "property": "quasiparticle band gap", "method": {"name": "G₀W₀ from r²SCAN, without phonons or spin–orbit coupling, but for the values that name the coupling", "program": "dft", "known_error": "In our tests on 44 semiconductors without heavy atoms, none an oxide, G₀W₀ from r²SCAN missed the measured band gap by 0.15 eV on average, and was more often too wide."}, "notes": ["Those differ slightly, which adds to the error of any difference between the runs, and can by itself fail a check.", "For the gap with spin–orbit coupling, each band edge is moved as the coupling moves it in r²SCAN.", "The DFT code gives the quasiparticle levels, and our own scripts extrapolate them in plane waves and k-points and interpolate them onto a denser mesh of k-points.", "Coordinates of k are in the reciprocal axes of the conventional cell."], "structure": {"cell": {"a": 5.152, "c": 10.293}, "sites": [["Be", "2a", 0, 0, 0], ["Be", "2c", 0, 0.5, 0.25], ["Ge", "2b", 0, 0, 0.5], ["Si", "2d", 0, 0.5, 0.75], ["P", "8g", 0.2306, 0.2437, 0.1274]], "relaxed_in": "r²SCAN", "starting_structure": "a calculated one from the Open Quantum Materials Database"}, "values": {"band_gap_eV": 1.8, "gap_type": "indirect", "valence_top_at": "Γ", "conduction_bottom_at": "zone-boundary point k = (0, 0, 1)", "least_direct_gap_eV": 2.14, "least_direct_gap_at": "Γ", "numerical_error_eV": 0.05, "quasiparticle_weight_at_valence_top": 0.78, "quasiparticle_weight_at_conduction_bottom": 0.8, "gap_between_the_same_states_in_r²SCAN_eV": 1.09, "gap_between_the_same_states_with_bare_exchange_eV": 6.5, "band_gap_with_spin_orbit_eV": 1.78, "least_direct_gap_with_spin_orbit_eV": 2.12}, "ground_state": {"method": "r²SCAN", "program": "dft", "energy_above_hull_meV_per_atom": 0, "band_gap_eV": 1.09, "magnetic_order": "none"}, "notes_on_the_results": {"notes": ["On 128 k-points, with the screening and the empty bands cut off at 100 eV, G₀W₀'s gap is an unconverged 1.71 eV. Extrapolating the mesh, from 32 and 128 points, changes that by 0.00 eV. Extrapolating the basis, by runs with harder PAW files and cutoffs of up to 260 eV on a coarser mesh, and by a remainder that is fitted to higher cutoffs in small cells, changes it by +0.09 eV. The numerical error is about ±0.05 eV, mostly from the basis."]}, "run_times": {"this_property": ["G₀W₀@r²SCAN quasiparticle energies with their ground state, 2 runs (8 atoms, 331 bands, 100 eV screening cutoff): 8 s (2×2×2 k-mesh) and 28 s (32 k-points) on 4 vCPUs (Intel Xeon).", "G₀W₀@r²SCAN quasiparticle energies with their ground state (8 atoms, 128 k-points, 331 bands, 100 eV screening cutoff): 31 s on 16 vCPUs (AMD EPYC).", "G₀W₀@r²SCAN quasiparticle energies with their ground state, 3 runs (8 atoms, 2×2×2 k-mesh): from 57 s (357 bands, 105 eV screening cutoff) to 7.7 min (1,324 bands, 260 eV screening cutoff) on 4 vCPUs (Intel Xeon), summing to 11 min.", "r²SCAN single point with band energies (8 atoms, 75 k-points, bands at 17 k-points): 7 s on 4 vCPUs (AMD EPYC).", "r²SCAN+SOC single point with band energies (8 atoms, 75 k-points, with a search for the band edges over many further k-points): 9 s on 16 vCPUs (AMD EPYC).", "Together these used 57 vCPU-minutes."]}}